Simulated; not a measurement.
{"formula": "Ru2FeGa", "space_group": "P4/mmm", "property": "Mössbauer parameters", "of": {"nucleus": "99Ru"}, "method": {"name": "r²SCAN", "program": "dft", "known_error": "In our tests its isomer shifts missed 11 measured ones by 0.06 mm/s on average, of a range of 1.9."}, "notes": ["The parameters are for atoms at rest. Velocities are for the γ ray of 89.4 keV. The coupling is eQVzz, for the excited level's tabulated quadrupole moment Q of +231 mb (Stone, IAEA, INDC(NDS)-0833, 2021).", "The hyperfine field rests on the calculated magnetic order, leaves out its orbital and dipolar parts, which can be as large, and isn't given as a value. In our tests on two oxides, with parallel spins, it was 0.9 and 2.9 times the measured one.", "The isomer shift is against Ru metal, from the density at the nucleus by a straight line that is fitted to the measured shifts of 11 sites. Four of those are complex ions, which we calculated in salts of our own choice. We haven't compared this nucleus's calculated couplings with measured ones.", "The gradients are those of the magnetic state, whose order, uneven filling of the orbitals or slight distortion can give a site a gradient or an asymmetry that the structure's symmetry forbids.", "A range runs over a site's atoms, which the magnetic state makes differ.", "The remaining notes are on the crystal's structure and ground state.", "r²SCAN puts the magnetic metals Cr, Fe and Co too low in energy beside many of their compounds, so one that has been made can seem unstable, most of all where that element is among its competing phases.", "r²SCAN can give a metal moments that are too large, or that the real one lacks, and can choose the wrong order."], "structure": {"cell": {"a": 4.2, "c": 2.984}, "sites": [["Ru", "2e", 0, 0.5, 0.5], ["Fe", "1a", 0, 0, 0], ["Ga", "1c", 0.5, 0.5, 0]], "relaxed_in": "r²SCAN", "starting_structure": "a calculated one from the Alexandria database"}, "values": {"sites": {"Ru": {"isomer_shift_mm_per_s": -0.38, "quadrupole_coupling_mm_per_s": {"from": -0.25, "to": 0.07}, "Vzz_1e21_V_per_m2": {"from": -3.23, "to": 0.94}, "asymmetry": {"from": 0.37, "to": 0.58}, "Vzz_axis": "at right angles to c", "contact_hyperfine_field_T": null}}}, "ground_state": {"method": "r²SCAN", "program": "dft", "energy_above_hull_meV_per_atom": 32, "magnetic_order": "antiferromagnetic"}, "notes_on_the_results": {"notes": ["At Ru the calculation gives a contact hyperfine field of size 0.0 to 28.4 T.", "By Löwdin's projections, Ru's d orbitals hold 7.48 electrons, and dxy + dx²−y² − (dxz + dyz)/2 − dz² is −0.12, with z along the axis of Vzz. These counts move charge from anions to cations, so they compare only between sites with like neighbours, and to about 0.03 electron. A positive imbalance makes Vzz more positive, but uneven p orbitals, which aren't counted, often outweigh it.", "The remaining notes are on the crystal's structure and ground state.", "The crystal lies 32 meV per atom above another structure of this formula, one from the Materials Project in space group Fm-3m."]}, "run_times": {"this_property": ["r²SCAN single point with electric field gradients, 2 runs (16 atoms, spin-polarised): 28 s (432 k-points) and 1.7 min (968 k-points) on 16 vCPUs (Intel Xeon).", "r²SCAN single point (16 atoms, 1,024 k-points, spin-polarised): 91 s on 16 vCPUs (Intel Xeon).", "Together these used 59 vCPU-minutes."]}}